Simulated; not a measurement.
{"material": "amorphous SiO₂/largely crystalline HfO₂ with an oxide layer of 75% Sr and 25% Ga", "family": "dipole layers between amorphous silica and largely crystalline hafnia", "design": {"dopant": "Sr", "codopant": "Ga", "share": 25}, "added_cations_1e14_per_cm2": {"Ga": 1.81, "Sr": 5.44}, "method": "Learned potentials made this structure. NEP89 quenched the two films, and PET-MAD relaxed them, and then, with every mass set to 25 u, melted the middle of the stack at 5000 K, held it at 3200 K for 4.5 ps, cooled it to 1400 K in 9 ps and then to 100 K, and relaxed it. r²SCAN at 500 eV (PAW, Γ point, dipole correction) then relaxed it for up to 12 steps, towards 0.12 eV/Å. Atoms tagged 0 stayed where the potentials put them, and those tagged 2 moved as one body. The undoped stacks' and crystalline oxides' values were calculated beforehand in the DFT code, with the same PAW files. A threshold shift is the vacuum step of a blank, which is the same stack with a layer of HfO₂, less this stack's.", "check_against_measurements": "This method missed its check: for six elements, differences between mean shifts were 0.32 V off, where 0.25 was allowed and predicting no change gives 0.44. That supports a large change's direction, and not its size. The other quantities are unchecked. No measured shift was compared for Ga. Measured with Sr alone, in other stacks: the most negative of five caps of unknown dose (Kirsch et al., Applied Physics Letters, 2008), whose shifts were 0.25 to 0.6 V in size (Sivasubramani et al., VLSI Symposium 2007).", "limits": "There is no silicon channel, gate metal or fixed charge, and the layer was put at the interface by hand. The potentials have no explicit long-range electrostatics. PET-MAD's energies favour large dipoles more than r²SCAN's do, so it probably exaggerates differences between layers. The slab's free faces can set its gap. The melt's height is fixed by an assumed volume for each oxide, which the added thickness mostly repeats.", "note": "This is one small glass. Its step scatters from glass to glass by 0.6 to 1.2 V, depending on the layer, so only the mean of many is a prediction. A state's shares are as the DFT code divides it among the atoms, and another division would give other shares.", "zero_of_the_shifts": "The blank only adds HfO₂ to HfO₂, which should shift nothing, yet its vacuum step lies 0.26 ± 0.05 V from that of the stack with no layer, for an unknown cause. So the zero of these shifts is unsure by about that much, and those from the blank were mostly more negative than the measured ones.", "threshold_shift_of_all_cells_V": {"mean": -0.777, "standard_error": 0.074, "cells": 128, "mean_from_the_stack_with_no_layer": -0.512}, "r2SCAN": {"vacuum_step_hafnia_less_silica_eV": -0.996, "slab_gap_eV": 3.64, "highest_filled_state_shares": {"O": 0.94, "Si": 0.03, "Hf": 0.0, "Sr": 0.03, "Ga": 0.0}, "lowest_empty_state_shares": {"O": 0.39, "Si": 0.0, "Hf": 0.61, "Sr": 0.0, "Ga": 0.0}, "threshold_shift_V": -0.685, "largest_force_left_eV_per_angstrom": 0.069, "dopants": {"Ga": {"effective_coordination_number": 3.81, "oxygen_bond_angstrom": 1.856, "share_of_its_oxygens_on_Si": 0.5, "share_of_its_oxygens_on_Hf": 0.5}, "Sr": {"effective_coordination_number": 5.07, "oxygen_bond_angstrom": 2.514, "share_of_its_oxygens_on_Si": 0.69, "share_of_its_oxygens_on_Hf": 0.48}}, "Si_O_Si_bridges": 39, "oxygens_on_one_Si": 18, "O_O_bonds": 0}, "structure_from_the_learned_potentials": {"cell_angstrom": [10.5, 10.5, 29.0], "elements": "O O Si O O Si O Si Si O O O Si O O O O O O O O O O Si O O O O O Si Si O Si Si O O O O Si O O O O Si Si O Si Si Si O O Si Si O Si O O O Si O O O Si O Si O O Si O O O Si O O Hf O O O Hf O Hf O O O O O O Hf O O Hf O O O O O Hf O Hf O Hf O Hf O Hf Hf O Hf Hf Hf O Hf O O Hf O O Hf O Hf O Hf O O O O O O O O Hf Hf O Hf O O O O Hf O Hf O O O O Sr Ga O O O Sr O Sr Ga O O O Sr Sr Sr O", "tags": "10111001000001111011110001100110010111100010001010000010110100100001101012122121121112211211112112221122221222212121212211221221111211122221121211111111111111111", "positions_angstrom": [[6.971, 6.742, 11.26], [4.267, 9.809, 8.763], [1.712, 8.73, 11.967], [0.796, 5.496, 14.323], [2.217, 7.274, 12.323], [1.011, 0.326, 6.716], [6.202, 9.382, 6.843], [6.805, 10.473, 11.725], [4.406, 6.244, 7.184], [1.91, 1.123, 5.614], [3.037, 5.492, 7.575], [6.726, 3.792, 5.155], [10.164, 8.204, 6.603], [1.145, 6.436, 9.868], [7.149, 0.378, 13.242], [3.239, 0.788, 10.481], [0.303, 9.234, 12.461], [7.624, 4.59, 7.573], [3.314, 4.695, 13.62], [5.297, 9.835, 11.523], [1.444, 2.947, 14.059], [2.034, 9.047, 10.306], [8.337, 10.475, 7.833], [10.288, 6.881, 9.144], [7.386, 8.302, 8.882], [1.972, 3.991, 9.354], [7.806, 9.265, 11.284], [5.408, 3.419, 7.437], [9.9, 5.67, 8.139], [4.944, 4.496, 13.994], [3.92, 0.195, 11.905], [10.489, 1.35, 7.421], [3.357, 1.663, 6.141], [2.038, 5.258, 10.495], [8.288, 2.269, 6.501], [1.402, 4.502, 11.816], [3.601, 5.482, 10.683], [5.774, 4.654, 12.58], [7.799, 7.867, 10.416], [9.252, 4.658, 5.651], [2.946, 2.609, 7.422], [0.332, 9.541, 5.99], [2.909, 9.724, 12.656], [2.288, 4.052, 7.75], [7.985, 3.82, 6.183], [8.599, 2.178, 9.137], [7.69, 2.702, 10.375], [4.647, 9.438, 7.222], [2.762, 10.106, 9.351], [0.233, 6.815, 5.968], [1.908, 10.267, 7.94], [6.268, 4.406, 8.426], [8.918, 1.454, 7.74], [4.84, 5.424, 5.819], [9.725, 5.691, 14.917], [10.433, 8.205, 8.217], [3.634, 7.921, 16.813], [6.4, 3.63, 9.816], [7.622, 9.087, 7.496], [9.258, 7.195, 10.328], [4.16, 0.255, 6.369], [5.475, 5.844, 8.393], [1.652, 4.363, 13.418], [4.175, 7.852, 6.975], [10.364, 5.351, 6.606], [8.543, 8.26, 6.444], [1.026, 4.237, 6.749], [4.284, 4.254, 18.893], [2.651, 8.027, 19.554], [4.233, 2.712, 5.225], [6.92, 1.354, 10.867], [5.255, 3.833, 5.84], [8.154, 7.828, 19.619], [6.727, 0.78, 23.785], [5.708, 1.028, 14.576], [6.73, 4.279, 23.795], [1.476, 0.778, 23.785], [8.231, 4.25, 19.834], [2.772, 9.52, 23.416], [0.246, 7.749, 20.26], [7.164, 6.031, 19.669], [9.497, 2.527, 22.026], [5.572, 0.726, 20.184], [0.31, 0.813, 20.21], [5.913, 2.426, 18.219], [9.169, 7.779, 23.837], [6.775, 6.026, 21.833], [7.235, 2.467, 19.672], [5.53, 4.326, 20.035], [6.772, 9.529, 21.828], [1.465, 6.235, 19.733], [3.462, 2.874, 19.346], [0.206, 9.155, 18.02], [5.63, 7.816, 20.235], [6.776, 2.536, 21.831], [0.525, 6.09, 17.992], [9.748, 4.295, 18.098], [1.524, 6.024, 21.833], [2.774, 2.523, 23.419], [6.728, 7.78, 23.786], [6.944, 9.452, 19.561], [8.542, 2.652, 17.918], [8.023, 9.526, 23.411], [4.244, 9.522, 22.026], [0.11, 0.777, 22.311], [8.024, 2.525, 23.415], [8.404, 5.897, 17.983], [8.024, 6.026, 23.418], [2.773, 6.021, 23.42], [0.109, 7.776, 22.312], [3.917, 7.773, 23.843], [4.454, 1.08, 18.492], [3.922, 4.272, 23.845], [8.615, 5.637, 13.712], [5.358, 7.774, 22.315], [2.532, 0.539, 18.974], [4.246, 6.024, 22.032], [8.549, 0.702, 17.138], [1.476, 7.773, 23.788], [0.113, 4.277, 22.316], [3.368, 5.626, 19.214], [1.234, 9.528, 19.628], [9.168, 0.774, 23.836], [9.495, 9.528, 22.02], [5.361, 3.09, 14.677], [3.916, 0.768, 23.838], [1.526, 2.533, 21.832], [5.247, 9.517, 18.212], [0.561, 4.289, 20.057], [4.069, 0.734, 16.455], [4.384, 7.516, 18.659], [5.363, 4.276, 22.319], [5.322, 9.556, 14.744], [1.49, 2.359, 19.628], [4.262, 4.239, 17.3], [4.249, 2.526, 22.032], [1.522, 9.524, 21.829], [9.172, 4.274, 23.839], [5.358, 0.774, 22.313], [8.057, 0.62, 19.367], [9.337, 7.728, 17.68], [1.479, 4.276, 23.794], [7.948, 9.24, 17.509], [9.496, 6.026, 22.029], [8.338, 3.698, 11.437], [2.891, 5.789, 15.998], [7.579, 5.189, 12.261], [9.589, 7.189, 15.662], [5.841, 6.228, 18.188], [9.496, 4.528, 16.04], [4.534, 7.104, 12.222], [7.09, 1.185, 15.949], [1.518, 1.509, 15.828], [4.533, 9.398, 16.316], [5.226, 5.73, 14.956], [0.806, 2.866, 17.856], [9.906, 0.393, 15.825], [4.176, 3.205, 11.037], [6.626, 4.293, 16.516], [9.183, 9.318, 14.034], [4.44, 1.418, 12.8]]}, "structure_after_r2SCAN": {"cell_angstrom": [10.5, 10.5, 29.0], "elements": "O O Si O O Si O Si Si O O O Si O O O O O O O O O O Si O O O O O Si Si O Si Si O O O O Si O O O O Si Si O Si Si Si O O Si Si O Si O O O Si O O O Si O Si O O Si O O O Si O O Hf O O O Hf O Hf O O O O O O Hf O O Hf O O O O O Hf O Hf O Hf O Hf O Hf Hf O Hf Hf Hf O Hf O O Hf O O Hf O Hf O Hf O O O O O O O O Hf Hf O Hf O O O O Hf O Hf O O O O Sr Ga O O O Sr O Sr Ga O O O Sr Sr Sr O", "tags": "10111001000001111011110001100110010111100010001010000010110100100001101012122121121112211211112112221122221222212121212211221221111211122221121211111111111111111", "positions_angstrom": [[6.901, 6.571, 11.091], [4.267, 9.809, 8.763], [1.669, 8.785, 12.008], [0.601, 5.36, 14.128], [2.324, 7.456, 12.582], [1.011, 0.326, 6.716], [6.202, 9.382, 6.843], [6.622, 10.412, 11.632], [4.406, 6.244, 7.184], [1.91, 1.123, 5.614], [3.037, 5.492, 7.575], [6.726, 3.792, 5.155], [10.164, 8.204, 6.603], [1.17, 6.497, 9.836], [7.042, 0.437, 13.082], [3.133, 0.837, 10.395], [0.15, 9.1, 12.269], [7.624, 4.59, 7.573], [3.076, 4.357, 13.5], [5.077, 9.834, 11.496], [1.019, 2.741, 13.674], [2.138, 8.999, 10.348], [8.337, 10.475, 7.833], [10.288, 6.881, 9.144], [7.386, 8.302, 8.882], [1.968, 3.991, 9.335], [7.578, 9.114, 11.323], [5.408, 3.419, 7.437], [9.9, 5.67, 8.139], [4.724, 4.399, 13.766], [3.749, 0.284, 11.865], [10.489, 1.35, 7.421], [3.357, 1.663, 6.141], [1.991, 5.269, 10.452], [8.288, 2.269, 6.501], [1.194, 4.557, 11.672], [3.525, 5.512, 10.728], [5.599, 4.503, 12.371], [7.741, 7.769, 10.384], [9.252, 4.658, 5.651], [2.946, 2.609, 7.422], [0.332, 9.541, 5.99], [2.604, 10.037, 12.679], [2.288, 4.052, 7.75], [7.985, 3.82, 6.183], [8.599, 2.178, 9.137], [7.612, 2.58, 10.348], [4.647, 9.438, 7.222], [2.755, 10.086, 9.344], [0.233, 6.815, 5.968], [1.908, 10.267, 7.94], [6.268, 4.406, 8.426], [8.918, 1.454, 7.74], [4.84, 5.424, 5.819], [9.553, 5.667, 14.712], [10.433, 8.205, 8.217], [3.48, 7.956, 16.474], [6.39, 3.595, 9.786], [7.622, 9.087, 7.496], [9.231, 7.163, 10.313], [4.16, 0.255, 6.369], [5.475, 5.844, 8.393], [1.4, 4.182, 13.229], [4.175, 7.852, 6.975], [10.364, 5.351, 6.606], [8.543, 8.26, 6.444], [1.026, 4.237, 6.749], [4.185, 4.273, 18.469], [2.559, 8.024, 19.211], [4.233, 2.712, 5.225], [6.791, 1.203, 10.645], [5.255, 3.833, 5.84], [8.047, 7.829, 19.341], [6.611, 0.792, 23.382], [5.599, 1.059, 14.432], [6.614, 4.292, 23.392], [1.36, 0.79, 23.383], [8.11, 4.242, 19.506], [2.655, 9.533, 23.014], [0.111, 7.749, 19.783], [7.049, 6.038, 19.319], [9.381, 2.54, 21.623], [5.458, 0.759, 19.77], [0.226, 0.813, 19.81], [5.752, 2.544, 17.832], [9.052, 7.792, 23.435], [6.659, 6.039, 21.43], [7.095, 2.478, 19.281], [5.412, 4.362, 19.641], [6.656, 9.542, 21.425], [1.393, 6.229, 19.344], [3.357, 2.901, 18.919], [0.165, 9.246, 17.608], [5.508, 7.835, 19.845], [6.66, 2.549, 21.428], [0.478, 6.06, 17.6], [9.623, 4.249, 17.804], [1.408, 6.036, 21.43], [2.658, 2.536, 23.016], [6.612, 7.793, 23.384], [6.844, 9.446, 19.176], [8.426, 2.618, 17.611], [7.907, 9.539, 23.009], [4.128, 9.535, 21.623], [-0.006, 0.79, 21.909], [7.908, 2.538, 23.013], [8.347, 5.912, 17.715], [7.908, 6.039, 23.016], [2.656, 6.034, 23.018], [-0.007, 7.789, 21.91], [3.801, 7.786, 23.44], [4.372, 1.117, 18.088], [3.806, 4.284, 23.442], [8.382, 5.662, 13.562], [5.242, 7.786, 21.913], [2.459, 0.554, 18.569], [4.13, 6.037, 21.63], [8.535, 0.653, 16.876], [1.359, 7.786, 23.386], [-0.004, 4.29, 21.913], [3.292, 5.642, 18.876], [1.183, 9.555, 19.231], [9.052, 0.787, 23.434], [9.379, 9.54, 21.617], [5.318, 3.115, 14.554], [3.8, 0.781, 23.436], [1.41, 2.546, 21.429], [5.154, 9.522, 17.815], [0.455, 4.288, 19.669], [4.014, 0.745, 16.052], [4.272, 7.512, 18.282], [5.247, 4.289, 21.917], [5.203, 9.529, 14.367], [1.404, 2.359, 19.23], [4.108, 4.373, 16.883], [4.132, 2.539, 21.629], [1.406, 9.537, 21.426], [9.055, 4.287, 23.436], [5.241, 0.787, 21.91], [7.943, 0.618, 19.067], [9.329, 7.718, 17.518], [1.363, 4.289, 23.391], [7.912, 9.199, 17.241], [9.38, 6.039, 21.626], [8.21, 3.497, 11.503], [2.626, 5.927, 15.588], [7.407, 5.038, 12.145], [9.498, 7.16, 15.445], [5.772, 6.278, 17.798], [9.261, 4.491, 15.786], [4.598, 7.151, 12.259], [6.964, 1.001, 15.811], [1.42, 1.35, 15.424], [4.454, 9.374, 15.958], [4.951, 5.796, 14.517], [0.667, 2.815, 17.483], [9.786, 0.373, 15.468], [4.107, 3.186, 10.808], [6.532, 4.537, 16.163], [8.999, 9.26, 13.833], [4.356, 1.528, 12.659]]}, "run_times": ["melt and quench of 2 cells with the learned potential PET-MAD, 64 runs (161 atoms): 2,079 to 7,228 s each on 4 vCPUs (AMD EPYC, Intel Xeon).", "r²SCAN relaxation, 128 runs (161 atoms): 100 to 903 s each on 16 vCPUs (AMD EPYC, Intel Xeon).", "HSE06 single point, 4 runs (161 atoms): 386 to 603 s each on 16 vCPUs (AMD EPYC)."]}